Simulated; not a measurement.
{"formula": "C4H14N2O7S2Zn", "space_group": "P-1", "property": "refractive index and optical absorption", "method": {"name": "r²SCAN+rVV10 by independent particles, moved to HSE06's gap, without excitons, local fields, phonons or spin–orbit coupling", "program": "dft", "known_error": "In our tests on 54 crystals with direct gaps over 1.2 eV, it missed the refractive index measured below the gap by 3% on average, while Abbe numbers were about a quarter too high, and absorption near the edge was often only half the measured."}, "notes": ["Local fields would lower the index and the absorption most for light polarised perpendicular to its chains.", "The onsets share the error of HSE06's gap. In our tests on 19 crystals other than halides to which it gave over 6 eV, HSE06 missed the measured gap, mostly an edge of absorption, by 0.65 eV on average, and was usually too narrow.", "The remaining notes are on the crystal's structure and ground state.", "The gap in r²SCAN+rVV10 is typically 20 to 30% too narrow, by our tests."], "structure": {"cell": {"a": 7.925, "b": 8.365, "c": 8.698, "alpha": 88.34, "beta": 89.46, "gamma": 64}, "sites": [["N", "2i", 0.0699, 0.3283, 0.0755], ["N", "2i", 0.3893, 0.6682, 0.5661], ["H", "2i", 0.0322, 0.0747, 0.3491], ["H", "2i", 0.0303, 0.4693, 0.2793], ["H", "2i", 0.0764, 0.2318, 0.8548], ["H", "2i", 0.0463, 0.2295, 0.1331], ["H", "2i", 0.1214, 0.9266, 0.7688], ["H", "2i", 0.1507, 0.6163, 0.079], ["H", "2i", 0.1748, 0.4726, 0.8338], ["H", "2i", 0.2141, 0.2894, 0.0713], ["H", "2i", 0.2324, 0.5681, 0.444], ["H", "2i", 0.2645, 0.7451, 0.3488], ["H", "2i", 0.2664, 0.7509, 0.6236], ["H", "2i", 0.4052, 0.4483, 0.6981], ["H", "2i", 0.4667, 0.7393, 0.5485], ["H", "2i", 0.4598, 0.4458, 0.231], ["Zn", "2i", 0.4976, 0.0058, 0.7517], ["C", "2i", 0.0026, 0.6448, 0.0853], ["C", "2i", 0.026, 0.5051, 0.8372], ["C", "2i", 0.3327, 0.6222, 0.4175], ["C", "2i", 0.4977, 0.509, 0.6664], ["O", "2i", 0.0657, 0.8535, 0.7256], ["O", "2i", 0.21, 0.0381, 0.4982], ["O", "2i", 0.3154, 0.9434, 0.8607], ["O", "2i", 0.336, 0.2149, 0.3515], ["O", "2i", 0.325, 0.9324, 0.1421], ["O", "2i", 0.3365, 0.2173, 0.6305], ["O", "2i", 0.42, 0.2917, 1.0035], ["S", "2i", 0.2138, 0.2162, 0.4937], ["S", "2i", 0.37, 0.811, 0.0028]], "relaxed_in": "r²SCAN+rVV10", "starting_structure": "a measured one from the Crystallography Open Database"}, "values": {"refractive_index_at_long_wavelengths": 1.65, "electronic_permittivity": 2.72, "refractive_index_at_589_nm": 1.67, "refractive_index_at_589_nm_by_polarisation": {"nearly perpendicular to the ac plane": 1.65, "at 12° from a": 1.66, "at 10° from c": 1.68}, "birefringence_at_long_wavelengths": 0.032, "birefringence_at_589_nm": 0.034, "abbe_number": 56, "onset_of_direct_absorption_at_1_per_μm_eV": 6.3, "onset_above_band_gap_eV": 0.04, "onset_of_direct_absorption_at_10_per_μm_eV": 6.43, "direct_absorption_at_589_nm_per_μm": 0, "efficiency_of_an_ideal_solar_cell_0.5_μm_thick_by_direct_absorption_percent": 0.0}, "ground_state": {"method": "r²SCAN+rVV10", "program": "dft", "energy_above_hull_meV_per_atom": 161, "magnetic_order": "none"}, "notes_on_the_results": {"notes": ["Every transition is moved up by 1.14 eV, which makes the least direct gap 6.30 eV, as in HSE06. The band gap in HSE06 is 6.25 eV, and without phonons nothing is absorbed between the two.", "The transition across r²SCAN+rVV10's least direct gap, at Γ, is weak: its Kane energy 2|p|²/m is 0.43 eV, as a mean over polarisations. The first transition at that point whose mean Kane energy is 1 eV or more lies 0.88 eV higher.", "Some polarisation reaches 1 per μm at 6.30 eV, and at 6.49 eV all of them do, a spread of 0.19 eV. The first polarisation lies at 43° from a and the last at 10° from c, 85° apart.", "Up to 13 eV, the mean ε₂, smoothed, has peaks of 0.90 at 6.6 eV, 1.9 at 7.2 eV and 2.0 at 8.3 eV."]}, "run_times": {"this_property": ["HSE06 single point with band energies (60 atoms, 18 k-points, bands at 8 k-points): 50 s on 32 vCPUs (AMD EPYC).", "r²SCAN+rVV10 single point with independent-particle optics, 2 runs (60 atoms, 48 k-points): 40 s (1 k-point for the optics, 93 empty bands) and 19 min (134 empty bands) on 16 vCPUs (AMD EPYC).", "Together these used 5.7 vCPU-hours."]}}